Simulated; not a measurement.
{"material": "amorphous Mo₅₀Si₃₂Ta₁₈", "nominal_atomic_percent": {"Mo": 50.0, "Si": 32.0, "Ta": 18.0}, "how_its_cells_were_made": "The learned potential PET-MAD-S 1.6 cooled 6 melts of about 100 atoms (starting temperature 2600 to 2900 K) at 29 to 32 K/ps, with its pressure corrected to DFT's, to 45% of their starting temperature, and then to 300 K in a few ps. VASP, in r²SCAN at one k-point, without spin, then relaxed each glass's atoms and volume at 0 K. So fast a quench leaves more disorder than a real glass has, and the composition may really crystallise or unmix.", "cell": "Number 4 of 6. One cell's values scatter about the glass's.", "atoms_in_the_cell": {"Mo": 50, "Si": 32, "Ta": 18}, "structure": {"method": "A learned potential's quench, relaxed in r²SCAN by VASP.", "cubic_cell_side_angstrom": 11.549, "positions_angstrom": {"Mo": [[5.8, 2.94, 7.09], [9.08, 7.55, 1.58], [3.48, 3.24, 5.67], [0.51, 11.49, 4.45], [5.53, 1.37, 0.96], [1.92, 1.11, 6.57], [8.14, 1.85, 8.47], [11.26, 9.09, 0.2], [6.1, 4.17, 4.7], [3.54, 7.87, 2.3], [4.49, 10.72, 2.92], [4.9, 0.29, 5.71], [6.21, 7.94, 2.54], [10.25, 5.89, 8.34], [6.82, 11.37, 10.78], [6.83, 3.52, 2.22], [4.78, 9.22, 9.86], [0.78, 3.49, 7.3], [1.2, 2.43, 2.25], [5.32, 4.25, 11.54], [4.72, 7.17, 0.14], [9.67, 7.11, 5.35], [8.13, 5.72, 3.37], [0.14, 10.76, 7.18], [0.99, 7.69, 7.34], [7.64, 4.46, 9.18], [5.1, 5.82, 6.78], [9.36, 10.82, 1.11], [7.79, 7.03, 7.51], [1.06, 5.24, 9.73], [9.88, 3.68, 10.49], [10.2, 1.78, 6.16], [10.9, 6.18, 0.11], [10.89, 1.16, 8.79], [2.98, 2.85, 11.39], [1.56, 9.51, 9.54], [10.7, 8.93, 3.03], [10.84, 4.33, 4.34], [7.35, 9.53, 6.2], [6.25, 6.88, 9.57], [2.95, 1.19, 3.9], [7.23, 8.78, 11.55], [1.18, 0.51, 11.29], [3.34, 9.98, 7.64], [2.08, 7.45, 11.0], [10.7, 1.68, 0.65], [4.02, 3.39, 2.59], [10.37, 1.5, 3.38], [3.44, 6.92, 8.67], [1.85, 9.54, 3.32]], "Si": [[0.08, 9.02, 5.4], [9.02, 11.28, 7.4], [0.28, 11.15, 1.93], [3.18, 7.71, 6.23], [3.09, 0.82, 1.39], [6.91, 10.47, 1.81], [1.93, 4.38, 3.83], [5.46, 8.36, 7.53], [11.51, 5.59, 6.31], [2.78, 10.58, 5.3], [0.85, 2.5, 4.87], [4.03, 1.13, 7.87], [6.79, 6.84, 5.13], [7.63, 3.04, 11.47], [5.0, 9.79, 0.68], [3.38, 5.29, 10.52], [1.01, 7.56, 1.75], [8.59, 3.21, 4.13], [8.26, 8.55, 3.81], [5.34, 5.6, 2.2], [9.93, 3.49, 8.01], [10.78, 6.2, 2.78], [5.23, 4.71, 8.94], [1.78, 0.33, 8.86], [6.73, 10.88, 4.18], [8.98, 1.04, 10.68], [0.86, 2.72, 9.87], [7.44, 9.23, 8.97], [0.49, 3.96, 0.41], [11.43, 7.7, 9.61], [2.43, 5.43, 6.74], [5.51, 1.77, 3.78]], "Ta": [[2.57, 5.35, 1.42], [8.01, 1.16, 2.34], [7.47, 5.82, 0.49], [9.89, 8.77, 7.55], [9.87, 10.26, 9.89], [6.19, 11.35, 8.08], [2.43, 9.84, 0.7], [9.5, 10.61, 4.91], [5.61, 2.22, 9.74], [1.23, 6.91, 4.35], [8.94, 7.39, 10.09], [4.94, 8.95, 4.97], [7.56, 1.31, 5.68], [9.64, 4.01, 1.78], [8.24, 4.49, 6.35], [3.1, 3.4, 8.58], [3.9, 5.96, 4.34], [3.86, 0.14, 10.37]]}}, "density": {"method": "The volume that VASP's r²SCAN gave after the learned potential's quench.", "known_error": "Against 31 measured amorphous metals it was 3% high on average, and its root-mean-square error in a change was 9%.", "g_per_cm3": 9.65}, "resistivity": {"method": "Calculated by the Kubo–Greenwood formula, in r²SCAN without spin, by our plane-wave PAW DFT code, at 500 eV on a shifted 3×3×3 mesh. The formula's delta function is broadened to a half-width of 0.1 eV at 1/e of its height. The conductivity is averaged over the axes. The structure is VASP's relaxed one, with no thermal motion, so the temperature enters only by the Fermi function. Spin–orbit coupling, localisation beyond the cell, and a real sample's impurities, voids and surfaces are left out.", "known_error": "It narrowly missed our bar on 93 measured amorphous metals with under 40% of Mn, Fe and Co. It was about 10% low on average, and the root-mean-square error of the logarithm was 26% (32% among films), against 53% for one constant. By a split made afterwards, the 71 that are based on transition metals give 21% against 28%, with 83% of clearly different pairs in the right order, where our bar is 85%. All ten that measure over 300 µΩ cm came out at 0.4 to 0.7 of that. Only one of the 93 held nitrogen, and none was a boride or phosphide of an early transition metal.", "at_300_k_microohm_cm": 177.0, "at_other_broadenings_microohm_cm": {"0.05 eV": 195.0, "0.2 eV": 163.0, "0.4 eV": 155.0}, "notes_on_the_results": {"cautions": ["Among the checked alloys that were calculated at 100 to 200 µΩ cm, one constant did as well as this method (22%), so a small difference from another such alloy may not be real."]}}, "density_of_states": {"method": "Our sums over the same levels, in r²SCAN without spin, by our plane-wave PAW DFT code, each broadened by exp(−x²/s²) with s = 0.15 eV, and counting both spins.", "known_error": "It wasn't checked against measurements. A measured Sommerfeld coefficient is larger than the bare one, by the electrons' coupling to vibrations and spins.", "at_the_fermi_level_per_ev_and_atom": 0.56}, "run_times": ["r²SCAN ground state and Kubo–Greenwood sums in our DFT code (100 atoms): 185 s on 16 vCPUs (AMD EPYC)."]}